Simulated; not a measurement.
{"material": "amorphous Ga₆₃Sn₃₇ oxide", "family": "amorphous oxide semiconductors", "design": {"base": "Ga", "second": "Sn", "second_percent": 37, "third": null, "third_percent": 0, "fourth": null, "fourth_percent": 0}, "nominal_atomic_percent": {"Ga": 23.46, "O": 62.76, "Sn": 13.78}, "method": "One cell of this glass, which learned potentials quenched from the melt and DFT then relaxed. One cell's values scatter about the glass's. Springs kept the hot anions from pairing. So fast a quench leaves more disorder than a real glass has, and the composition may really crystallise or unmix. VASP then calculated the cells in r²SCAN+rVV10 at one k-point, without spin. A cell counts as relaxed if no force is over 0.15 eV/Å. A learned potential proposes how the ions follow a strain or a field, and directions in which it slides are pinned. That can leave one cell's modulus a fifth too high. The moduli are Voigt's averages, an upper bound. Neighbours are counted within 1.32 times the cation's usual distance to its three nearest anions, and their means are over the cations. The mean bond length averages each kind of bond's median. The formation energy is from the elements' crystals and molecules, whose runs had their own cutoff and k-meshes, with no correction. The electrons' responses are plain r²SCAN's. ε∞ is from our DFT code, by perturbation theory on a 3×3×3 mesh, with the cells as VASP had relaxed them. The ions' part of κ is VASP's, with Born charges from a finite field at one k-point. The spectrum is VASP's, of independent electrons on a 3×3×3 mesh, with the empty bands raised by HSE06's shift. Tauc's line is fitted where α is 30,000 to 200,000 per cm, and no gap is given where it ends well below the cells' lowest transitions. The index is at 633 nm, from our DFT code's ε∞, with that spectrum's dispersion.", "check_against_measurements": {"summary": "Against measurements on dense films and bulk glasses of oxides and oxynitrides, this method's mean error, and its root-mean-square error in a change, were: density 1% low and 5% (45 cases); Young's modulus 18% low and 21% (29 cases); index 1% high and 3% (34 cases); dielectric constant κ 3% low and 37% (76 cases); Tauc gap 13% low and 23% (31 cases, and 1 with no value). Over amorphous materials of all sorts, they were 1% high and 2% for 50 bond lengths, and 1% high and 13% for 53 coordination numbers. No formation energy or thermal conductivity was compared. Those cases had ε∞ from VASP's finite field at one k-point, so the index and κ with our DFT code's ε∞ haven't been compared with measurements.", "properties": {"density": {"bar": "met", "least_change_taken_as_resolved": "12%"}, "Young's modulus": {"bar": "missed, with an error in a change of 21% (23% among films), against a bar of 11% and 64% for predicting no change", "least_change_taken_as_resolved": "26%"}, "refractive index": {"bar": "missed, with an error in a change of 4.1% among films, against a bar of 3.5% and 19% for predicting no change", "least_change_taken_as_resolved": "7%"}, "dielectric constant κ": {"bar": "missed, with an error in a change of 37% (45% among films), against a bar of 15% and 90% for predicting no change", "least_change_taken_as_resolved": "57%"}, "mean bond length": {"bar": "missed, with an error in a change of 2.7% among films, against a bar of 2% and 22% for predicting no change", "least_change_taken_as_resolved": "4%"}, "mean coordination number": {"bar": "missed, with an error in a change of 13% (15% among films), against a bar of 10% and 69% for predicting no change", "least_change_taken_as_resolved": "17%"}}}, "atoms_in_the_cell": {"Ga": 24, "O": 64, "Sn": 14}, "density_g_per_cm3": 5.88, "youngs_modulus_gpa": 128.653, "mean_coordination": 5.105, "mean_bond_length_angstrom": 1.968, "formation_energy_ev_per_atom": -1.904, "static_dielectric_constant": 13.124, "refractive_index": 2.024, "bulk_modulus_gpa": 126.664, "shear_modulus_gpa": 48.34, "electronic_dielectric_constant": 3.941, "hse06_gap_between_levels_at_gamma_ev": 2.724, "failures": [], "structure_from_the_learned_potential": {"cubic_cell_side_angstrom": 10.719, "positions_angstrom": {"Ga": [[1.737, 0.71, 8.304], [8.082, 3.209, 8.31], [9.545, 0.396, 8.529], [4.968, 2.801, 8.976], [3.659, 5.823, 4.902], [0.293, 10.405, 5.476], [6.015, 6.375, 3.338], [10.692, 2.602, 10.281], [8.17, 4.397, 5.053], [8.914, 0.264, 0.89], [2.826, 1.853, 0.352], [2.438, 3.248, 3.421], [10.364, 5.157, 2.735], [0.594, 8.194, 7.948], [2.607, 8.754, 5.402], [1.231, 5.176, 7.252], [8.172, 0.688, 4.015], [8.99, 5.051, 10.394], [6.552, 1.031, 6.713], [5.597, 0.378, 0.512], [5.688, 3.101, 3.892], [9.892, 7.08, 5.418], [8.343, 9.405, 6.54], [1.068, 6.046, 10.45]], "O": [[2.479, 8.708, 1.775], [7.641, 3.76, 10.373], [7.491, 2.298, 3.463], [7.043, 7.908, 3.627], [0.215, 3.761, 7.308], [8.485, 10.315, 9.922], [5.726, 5.31, 7.393], [6.516, 2.191, 8.235], [9.833, 4.104, 4.324], [0.322, 6.736, 6.797], [9.52, 8.744, 8.027], [4.72, 4.418, 9.908], [1.352, 9.277, 6.703], [0.219, 0.91, 7.001], [1.671, 2.127, 9.666], [7.764, 8.181, 0.936], [4.076, 9.483, 4.422], [8.428, 6.053, 5.887], [2.869, 10.182, 9.438], [3.909, 8.292, 6.749], [7.199, 1.149, 0.889], [4.073, 5.844, 2.945], [2.94, 3.254, 1.536], [3.951, 3.908, 4.554], [8.53, 4.982, 8.428], [5.195, 6.859, 4.975], [5.538, 2.064, 5.505], [0.036, 4.375, 10.543], [10.201, 9.232, 0.926], [1.285, 7.924, 9.64], [7.355, 7.363, 9.305], [8.629, 10.293, 2.637], [4.851, 10.469, 1.985], [0.444, 6.538, 1.508], [5.535, 10.249, 7.134], [3.796, 3.36, 7.678], [1.578, 9.967, 4.227], [5.593, 9.575, 10.1], [0.404, 10.553, 9.38], [1.62, 2.748, 5.111], [7.045, 8.141, 6.711], [2.299, 7.156, 4.433], [4.522, 7.352, 9.246], [6.671, 4.741, 4.071], [5.684, 3.429, 1.986], [2.855, 6.032, 0.641], [8.825, 4.775, 1.735], [9.452, 2.17, 8.987], [8.258, 0.358, 7.218], [9.837, 6.882, 3.591], [3.42, 1.601, 3.761], [2.0, 0.487, 1.283], [9.642, 8.962, 5.28], [3.085, 0.757, 7.074], [1.466, 4.836, 3.152], [2.907, 5.579, 6.547], [7.103, 10.375, 5.134], [5.863, 6.232, 1.302], [9.882, 1.023, 4.669], [8.349, 3.021, 6.323], [2.018, 5.496, 8.895], [4.506, 1.607, 10.316], [9.866, 6.626, 10.003], [9.726, 1.928, 1.058]], "Sn": [[3.123, 10.484, 2.917], [3.968, 5.515, 8.303], [10.416, 2.654, 5.795], [5.958, 7.689, 10.699], [9.03, 8.392, 10.036], [3.506, 2.291, 5.913], [5.627, 8.805, 5.431], [7.727, 3.019, 1.506], [8.754, 8.316, 2.674], [2.208, 6.772, 2.436], [4.343, 4.742, 1.149], [4.324, 9.317, 8.425], [1.443, 9.525, 0.176], [7.349, 6.333, 7.577]]}}, "structure_relaxed_by_dft": {"cubic_cell_side_angstrom": 10.718, "positions_angstrom": {"Ga": [[1.739, 0.707, 8.296], [8.081, 3.216, 8.318], [9.545, 0.398, 8.529], [4.973, 2.806, 8.977], [3.666, 5.824, 4.901], [0.292, 10.407, 5.477], [6.014, 6.384, 3.331], [10.702, 2.613, 10.278], [8.163, 4.394, 5.043], [8.936, 0.267, 0.896], [2.831, 1.848, 0.35], [2.431, 3.241, 3.416], [10.361, 5.158, 2.722], [0.596, 8.187, 7.96], [2.604, 8.752, 5.415], [1.236, 5.164, 7.246], [8.169, 0.698, 4.017], [8.98, 5.061, 10.397], [6.556, 1.035, 6.708], [5.605, 0.371, 0.516], [5.682, 3.099, 3.885], [9.896, 7.076, 5.415], [8.342, 9.401, 6.535], [1.067, 6.051, 10.451]], "O": [[2.468, 8.702, 1.783], [7.623, 3.758, 10.362], [7.497, 2.318, 3.467], [7.042, 7.922, 3.622], [0.214, 3.747, 7.32], [8.477, 10.32, 9.922], [5.726, 5.295, 7.404], [6.517, 2.192, 8.231], [9.837, 4.106, 4.32], [0.329, 6.731, 6.795], [9.512, 8.739, 8.023], [4.713, 4.425, 9.907], [1.349, 9.286, 6.72], [0.219, 0.917, 7.005], [1.68, 2.128, 9.652], [7.761, 8.176, 0.94], [4.08, 9.476, 4.423], [8.422, 6.054, 5.884], [2.877, 10.183, 9.445], [3.906, 8.278, 6.761], [7.204, 1.143, 0.913], [4.075, 5.852, 2.944], [2.937, 3.259, 1.531], [3.949, 3.905, 4.545], [8.536, 4.995, 8.428], [5.204, 6.863, 4.982], [5.533, 2.059, 5.497], [0.04, 4.387, 10.565], [10.202, 9.235, 0.92], [1.307, 7.919, 9.649], [7.345, 7.348, 9.313], [8.642, 10.296, 2.644], [4.842, 10.398, 1.965], [0.439, 6.549, 1.514], [5.536, 10.247, 7.134], [3.791, 3.35, 7.674], [1.581, 9.969, 4.228], [5.609, 9.577, 10.085], [0.408, 10.538, 9.38], [1.62, 2.747, 5.116], [7.036, 8.139, 6.72], [2.287, 7.152, 4.443], [4.528, 7.35, 9.244], [6.662, 4.747, 4.061], [5.677, 3.423, 1.974], [2.853, 6.035, 0.645], [8.805, 4.785, 1.727], [9.449, 2.174, 8.996], [8.265, 0.364, 7.207], [9.823, 6.875, 3.586], [3.423, 1.59, 3.743], [1.997, 0.486, 1.288], [9.644, 8.962, 5.265], [3.085, 0.736, 7.05], [1.465, 4.837, 3.154], [2.915, 5.57, 6.547], [7.094, 10.373, 5.127], [5.866, 6.231, 1.299], [9.879, 1.03, 4.669], [8.346, 3.018, 6.321], [2.017, 5.49, 8.895], [4.518, 1.607, 10.322], [9.867, 6.639, 10.002], [9.73, 1.943, 1.066]], "Sn": [[3.122, 10.471, 2.92], [3.966, 5.52, 8.304], [10.412, 2.657, 5.794], [5.95, 7.695, 10.701], [9.015, 8.395, 10.03], [3.505, 2.29, 5.911], [5.63, 8.807, 5.427], [7.719, 3.022, 1.5], [8.758, 8.323, 2.675], [2.206, 6.77, 2.444], [4.339, 4.744, 1.148], [4.325, 9.32, 8.421], [1.447, 9.524, 0.181], [7.343, 6.331, 7.573]]}}, "run_times": ["r²SCAN response to a field in our DFT code, 4 runs (102 atoms): 26 to 28 s each on one H100."]}